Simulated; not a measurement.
{"material": "amorphous Al₀.₈La₀.₂O₁.₅ on GaN", "family": "amorphous insulators on GaN and silicon carbide", "design": {"channel": "GaN", "host": "Al", "guest": "La", "share": 0.2, "nitrogen": 0}, "what": "one cell of amorphous Al₀.₈La₀.₂O₁.₅", "formula": "Al37La9O69", "method": "Quenched from the melt with the learned potential PET-MAD, which also gave the vibrations, and relaxed with its cell in r²SCAN (our DFT code). The gap with vibrations is from one snapshot, so its difference from the gap at rest is noisy. A gap is at Γ. It passes over one filled level for every 20 anions, and up to as many empty ones that are spread over fewer than ten atoms. Our DFT code is version 0.2.0, and VASP is version 6.6.1, in our patched build r10. PET-MAD gives forces in two ways, as the gradient of its energy and by a quicker direct prediction, which needn't agree with it. This cell was quenched with the gradient, and the glasses in the method's own check against measurements with the direct forces. The optical permittivity is from r²SCAN in VASP.", "check_against_measurements": {"summary": "Barriers for holes were compared with 18 photoemission values from three groups, mostly of simple oxides on GaN. A change of insulator within one group's values was 0.63 eV off, against 1.03 eV for predicting no change, but among the metal oxides alone it was hardly better than predicting no change. Barriers for electrons failed the same check (1.6 eV off, no better than no change), and oxynitrides, the interface's own dipole and the other properties are unchecked.", "properties": {"barrier for holes": {"bar": "missed, with an error in a change of 0.63 eV, where 0.5 was allowed and predicting no change gives 1.03", "least_change_taken_as_resolved": "0.65 eV"}}, "failed": {"barrier for electrons": "an error in a change of 1.63 eV, against a bar of 0.50 and 1.60 for predicting no change"}}, "known_limit": "Against 12 measured cases on GaN and SiC, ten of this method's conduction edges were within about 0.8 eV, as often high as low. MgO's was about 3 eV too low, and that of an oxide of Al and Ti 1.5 eV too high. So a change in the barrier for electrons between insulators was no better than predicting none.", "caveats": ["By our own rule, a cell is partly crystallised if its cations' strongest Bragg peak is over half a perfect crystal's. Glassy ones have 0.15 to 0.4 of it, and some lie between.", "The hybrid's gaps of these glasses can miss those of real films by about 2 eV either way. Silica's is 9.9 eV against a measured 8.9 (Afanas'ev and Stesmans, 2000), and MgO's barriers on GaN are 2.3 eV for holes and 0.1 for electrons, against a measured 1.2 and 2.8 (Supardan and colleagues, 2019)."], "quench_ps": 13.8, "partly_crystallised": false, "density_g_cm3": 3.582, "optical_permittivity_zz": 2.871, "gap_ev": {"r2scan": 4.317, "hse06": 5.396, "dielectric_dependent_pbe0": 7.072, "dielectric_dependent_pbe0_with_vibrations": 6.726}, "cations": {"Al": {"anions_around": 4.243, "median_bond_angstrom": 1.777}, "La": {"anions_around": 7.222, "median_bond_angstrom": 2.546}}, "largest_force_left_ev_angstrom": 0.044, "structure_from_learned_potential": {"lattice_angstrom": [[11.576, 0.0, 0.0], [0.0, 11.576, 0.0], [0.0, 0.0, 11.576]], "sites_fractional": [["O", 0.8059, 0.3344, 0.3389], ["O", 0.9066, 0.0778, 0.6304], ["O", 0.9272, 0.7756, 0.7907], ["O", 0.0874, 0.6685, 0.3308], ["Al", 0.019, 0.114, 0.9916], ["O", 0.8998, 0.5465, 0.7293], ["O", 0.1334, 0.2006, 0.0176], ["Al", 0.7441, 0.1795, 0.968], ["Al", 0.8096, 0.8498, 0.8435], ["Al", 0.5925, 0.9139, 0.7847], ["O", 0.1085, 0.2756, 0.2445], ["Al", 0.5249, 0.1665, 0.6718], ["Al", 0.3899, 0.0316, 0.8127], ["O", 0.3652, 0.1836, 0.7166], ["Al", 0.7713, 0.1029, 0.7026], ["O", 0.4586, 0.0848, 0.554], ["Al", 0.7482, 0.5238, 0.6598], ["Al", 0.6163, 0.7144, 0.6091], ["Al", 0.2228, 0.839, 0.6844], ["Al", 0.9571, 0.677, 0.6768], ["O", 0.8056, 0.1129, 0.3941], ["O", 0.7026, 0.0419, 0.015], ["O", 0.4425, 0.7083, 0.2593], ["O", 0.4382, 0.2452, 0.3377], ["Al", 0.2918, 0.8851, 0.4378], ["Al", 0.6291, 0.6694, 0.9283], ["O", 0.772, 0.6108, 0.956], ["O", 0.1702, 0.49, 0.1221], ["O", 0.4793, 0.3717, 0.5148], ["O", 0.8554, 0.8682, 0.9905], ["O", 0.4526, 0.8904, 0.8657], ["Al", 0.4619, 0.5023, 0.5908], ["O", 0.1353, 0.1453, 0.6523], ["La", 0.2278, 0.7162, 0.1837], ["La", 0.0406, 0.8535, 0.4587], ["O", 0.3428, 0.0723, 0.1856], ["Al", 0.3921, 0.7494, 0.8891], ["Al", 0.0406, 0.5432, 0.0679], ["O", 0.2259, 0.9043, 0.0632], ["O", 0.3311, 0.2914, 0.1249], ["O", 0.8277, 0.8665, 0.435], ["O", 0.3524, 0.4626, 0.693], ["O", 0.8288, 0.658, 0.3272], ["O", 0.2584, 0.2493, 0.5099], ["Al", 0.3585, 0.3308, 0.4293], ["La", 0.631, 0.2286, 0.4129], ["O", 0.2482, 0.0225, 0.4689], ["O", 0.2923, 0.3374, 0.883], ["O", 0.3488, 0.0923, 0.9514], ["O", 0.6702, 0.7889, 0.8425], ["La", 0.1556, 0.0677, 0.2559], ["Al", 0.2769, 0.2316, 0.9895], ["Al", 0.662, 0.3265, 0.8368], ["La", 0.817, 0.7102, 0.1282], ["O", 0.5887, 0.5674, 0.6454], ["La", 0.1583, 0.4919, 0.7974], ["O", 0.6683, 0.3054, 0.9859], ["O", 0.2562, 0.7646, 0.8174], ["O", 0.9939, 0.4695, 0.4088], ["O", 0.2088, 0.8669, 0.3126], ["Al", 0.9618, 0.5849, 0.3222], ["Al", 0.1196, 0.273, 0.5703], ["O", 0.7299, 0.4528, 0.8004], ["Al", 0.5261, 0.9534, 0.513], ["O", 0.7524, 0.9529, 0.2046], ["O", 0.7629, 0.2037, 0.8169], ["O", 0.2314, 0.7864, 0.5398], ["O", 0.9789, 0.2625, 0.5031], ["O", 0.5742, 0.1489, 0.187], ["O", 0.3737, 0.7306, 0.0397], ["O", 0.8799, 0.1681, 0.0379], ["O", 0.9988, 0.0041, 0.1019], ["O", 0.019, 0.0398, 0.3982], ["Al", 0.0393, 0.0441, 0.7083], ["Al", 0.4813, 0.7074, 0.4044], ["Al", 0.9266, 0.1217, 0.4811], ["Al", 0.6158, 0.0148, 0.139], ["O", 0.0827, 0.9026, 0.6763], ["O", 0.9346, 0.5272, 0.1769], ["Al", 0.491, 0.7641, 0.1285], ["Al", 0.8437, 0.9947, 0.0794], ["O", 0.4975, 0.9199, 0.1129], ["Al", 0.2225, 0.3753, 0.2108], ["O", 0.6224, 0.7144, 0.0777], ["Al", 0.7553, 0.9742, 0.3621], ["O", 0.5359, 0.3045, 0.7576], ["O", 0.2748, 0.4292, 0.3453], ["O", 0.5688, 0.8597, 0.637], ["Al", 0.2918, 0.1056, 0.5911], ["La", 0.0802, 0.8479, 0.9284], ["O", 0.7761, 0.4245, 0.553], ["Al", 0.8536, 0.5169, 0.8702], ["O", 0.0494, 0.6941, 0.0559], ["O", 0.9487, 0.6899, 0.5237], ["La", 0.9259, 0.3181, 0.1951], ["O", 0.121, 0.4098, 0.6304], ["O", 0.6675, 0.1607, 0.6084], ["O", 0.4962, 0.6432, 0.8665], ["O", 0.3016, 0.9737, 0.7003], ["Al", 0.43, 0.1944, 0.2003], ["O", 0.0157, 0.0434, 0.8587], ["O", 0.6141, 0.9982, 0.4009], ["O", 0.4365, 0.8513, 0.4438], ["Al", 0.356, 0.9812, 0.0654], ["Al", 0.8848, 0.3812, 0.4631], ["Al", 0.796, 0.7194, 0.4653], ["O", 0.4063, 0.6085, 0.4935], ["O", 0.7647, 0.6841, 0.6205], ["O", 0.9824, 0.477, 0.9436], ["La", 0.1769, 0.5692, 0.4987], ["O", 0.5391, 0.0596, 0.7802], ["O", 0.1094, 0.6443, 0.6842], ["O", 0.6271, 0.7157, 0.4533], ["O", 0.7476, 0.9684, 0.7692], ["Al", 0.3835, 0.3305, 0.7636]]}, "structure_after_r2scan": {"lattice_angstrom": [[11.576, 0.188, -0.237], [0.188, 11.714, 0.036], [-0.237, 0.036, 11.469]], "sites_fractional": [["O", 0.806, 0.3403, 0.3295], ["O", 0.9041, 0.0847, 0.631], ["O", 0.9284, 0.7719, 0.7922], ["O", 0.0939, 0.6646, 0.337], ["Al", 0.021, 0.1117, 0.9927], ["O", 0.903, 0.5391, 0.7366], ["O", 0.1298, 0.2046, 0.0009], ["Al", 0.7409, 0.1772, 0.9672], ["Al", 0.8138, 0.8511, 0.8442], ["Al", 0.5948, 0.9152, 0.7831], ["O", 0.0997, 0.2807, 0.2336], ["Al", 0.5209, 0.166, 0.6703], ["Al", 0.3948, 0.0338, 0.8167], ["O", 0.3648, 0.1883, 0.7125], ["Al", 0.7691, 0.1024, 0.7013], ["O", 0.4538, 0.08, 0.5549], ["Al", 0.7508, 0.5179, 0.6567], ["Al", 0.6198, 0.7134, 0.6108], ["Al", 0.2276, 0.853, 0.6849], ["Al", 0.9545, 0.6697, 0.6824], ["O", 0.7953, 0.1148, 0.3983], ["O", 0.7023, 0.0428, 0.0155], ["O", 0.4458, 0.7101, 0.2565], ["O", 0.439, 0.2427, 0.34], ["Al", 0.2885, 0.8813, 0.4398], ["Al", 0.6318, 0.6741, 0.9269], ["O", 0.7718, 0.6083, 0.9581], ["O", 0.1761, 0.4922, 0.1205], ["O", 0.4793, 0.3708, 0.515], ["O", 0.8613, 0.8726, 0.9926], ["O", 0.4587, 0.8913, 0.8626], ["Al", 0.464, 0.5029, 0.5882], ["O", 0.1341, 0.143, 0.6493], ["La", 0.233, 0.7137, 0.1847], ["La", 0.0382, 0.8497, 0.4597], ["O", 0.3387, 0.071, 0.1924], ["Al", 0.3954, 0.7548, 0.8858], ["Al", 0.0422, 0.5457, 0.0727], ["O", 0.2288, 0.904, 0.0613], ["O", 0.3246, 0.2876, 0.1253], ["O", 0.8244, 0.8687, 0.444], ["O", 0.3503, 0.464, 0.6814], ["O", 0.834, 0.666, 0.3287], ["O", 0.2553, 0.2428, 0.503], ["Al", 0.3569, 0.3253, 0.4311], ["La", 0.6338, 0.2435, 0.4135], ["O", 0.2442, 0.0186, 0.4685], ["O", 0.2944, 0.337, 0.8793], ["O", 0.3498, 0.0924, 0.9541], ["O", 0.6763, 0.7917, 0.8444], ["La", 0.1534, 0.0689, 0.2664], ["Al", 0.274, 0.2315, 0.9857], ["Al", 0.6621, 0.3283, 0.8349], ["La", 0.8203, 0.7162, 0.1286], ["O", 0.5927, 0.5664, 0.6411], ["La", 0.1377, 0.4721, 0.8069], ["O", 0.6756, 0.3091, 0.9861], ["O", 0.2578, 0.7768, 0.8157], ["O", 0.9933, 0.4742, 0.4209], ["O", 0.203, 0.8636, 0.3128], ["Al", 0.967, 0.5877, 0.3289], ["Al", 0.1187, 0.2686, 0.5649], ["O", 0.7315, 0.4493, 0.7976], ["Al", 0.5245, 0.9535, 0.5077], ["O", 0.7575, 0.9552, 0.2071], ["O", 0.7586, 0.2017, 0.8161], ["O", 0.2329, 0.7883, 0.5463], ["O", 0.9785, 0.2596, 0.4941], ["O", 0.5694, 0.1489, 0.1804], ["O", 0.3768, 0.7311, 0.0358], ["O", 0.8797, 0.1637, 0.0363], ["O", 0.0042, 0.0069, 0.108], ["O", 0.0106, 0.0357, 0.3986], ["Al", 0.0393, 0.0476, 0.7088], ["Al", 0.4831, 0.7086, 0.4039], ["Al", 0.9229, 0.1226, 0.4799], ["Al", 0.6165, 0.0154, 0.1379], ["O", 0.0829, 0.9069, 0.6767], ["O", 0.9401, 0.5352, 0.1816], ["Al", 0.4934, 0.767, 0.1272], ["Al", 0.8481, 0.9971, 0.0826], ["O", 0.4984, 0.9214, 0.1144], ["Al", 0.2177, 0.3729, 0.2098], ["O", 0.6251, 0.7186, 0.0769], ["Al", 0.7508, 0.9765, 0.3656], ["O", 0.5338, 0.3049, 0.757], ["O", 0.2698, 0.4234, 0.3475], ["O", 0.5728, 0.8594, 0.6347], ["Al", 0.2922, 0.1036, 0.5899], ["La", 0.0864, 0.8452, 0.9227], ["O", 0.7772, 0.4188, 0.5494], ["Al", 0.8498, 0.5122, 0.875], ["O", 0.0549, 0.6923, 0.0516], ["O", 0.9513, 0.6903, 0.5288], ["La", 0.9145, 0.3278, 0.1778], ["O", 0.1208, 0.3992, 0.6321], ["O", 0.6605, 0.1614, 0.6059], ["O", 0.5008, 0.6506, 0.8579], ["O", 0.3034, 0.9817, 0.7019], ["Al", 0.4261, 0.1896, 0.2028], ["O", 0.0157, 0.0409, 0.8592], ["O", 0.6078, 0.9937, 0.3947], ["O", 0.4341, 0.8498, 0.4433], ["Al", 0.3532, 0.9833, 0.0713], ["Al", 0.886, 0.3825, 0.4574], ["Al", 0.7971, 0.7221, 0.4678], ["O", 0.4086, 0.6101, 0.4881], ["O", 0.7694, 0.6766, 0.6224], ["O", 0.9761, 0.4674, 0.9574], ["La", 0.1811, 0.5646, 0.514], ["O", 0.5408, 0.0611, 0.7824], ["O", 0.1072, 0.6296, 0.6974], ["O", 0.6299, 0.7158, 0.4538], ["O", 0.7494, 0.9683, 0.766], ["Al", 0.3812, 0.3337, 0.7578]]}, "run_times": ["r²SCAN and HSE06 on the channel's crystal in our DFT code (4 atoms): 11 s on 16 vCPUs (Intel Xeon).", "melt and quench of the insulator on the channel with PET-MAD, 10 runs (302 atoms): 1,534 to 2,166 s each on 16 vCPUs (AMD EPYC, Intel Xeon).", "r²SCAN relaxation of the stack in our DFT code, 10 runs (392 atoms): 335 to 728 s each on 16 vCPUs (AMD EPYC, Intel Xeon).", "melt, quench and vibrations of the glass with PET-MAD, on its energy's gradient, 6 runs (115 atoms): 4,424 to 4,764 s each on 4 vCPUs (AMD EPYC).", "r²SCAN relaxation of the glass in our DFT code, 6 runs (115 atoms): 152 to 346 s each on 16 vCPUs (Intel Xeon).", "levels of the glass in our DFT code, once with HSE06 and twice with dielectric-dependent PBE0, 6 runs (115 atoms): 181 to 581 s each on 16 vCPUs (AMD EPYC, Intel Xeon)."]}